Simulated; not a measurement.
{"subject": "Diffusion of one Mo adatom on Al(111)", "series": ["Adatoms on Al(111), in which the adatom changes", "Mo adatoms on metals' close-packed faces, in which the substrate's metal changes"], "substrate": "The cell has Al₆₄ and one adatom, in 11.28 × 11.28 Å at 60°, and is 22.4 Å high. It was cut from the fcc crystal (a = 3.990 Å in r²SCAN+rVV10), with close-packed rows along x, and its lowest 32 atoms are held. The clean slab was relaxed in each semilocal method, also from one random shake, which found nothing lower by over 0.02 eV. No other reconstruction was tried, whatever the real face does.", "method": {"r²SCAN+rVV10": "Plane-wave PAW in the DFT code, with a cutoff of 450 eV (the middle of a smooth one), 3 × 3 k-points centred on Γ, Gaussian smearing of 0.15 eV extrapolated to zero, and a dipole correction. Spin is collinear, with a free moment. Each site and saddle is converged to 0.03 eV/Å on DFT's own forces, and each saddle's DFT curvature along its path is negative or nearly zero, unless a doubt says otherwise. Forces had an SCF tolerance of 1e-6 eV an atom, which is looser than the default. Each energy had the default, and the program's search for lower electronic states.", "PBEsol": "Converged in the same way at its own lattice constant (+0.6%), with a cutoff of 420 eV. r²SCAN+rVV10's points didn't give its barriers, so it had a search of its own, from those paths.", "RPBE": "Converged in the same way at its own lattice constant (+1.9%), with a cutoff of 420 eV. r²SCAN+rVV10's points didn't give its barriers, so it had a search of its own, from those paths.", "search": "The learned potential PET-MAD-S v1.6.0 and then PET-OMat-S v1.0.0, corrected to this case's 31 r²SCAN+rVV10 points, proposed the structures. From 6 unlike places it found 2 sites and traced 3 paths between sites, and 6 exchanges with one surface atom, of which DFT followed the lowest if it came within about 0.6 eV of the hops. Every energy here is DFT's, but which sites a saddle joins, and the stability of each point in other directions, rest on that corrected potential.", "left_out": "The energies have no zero-point or thermal part, and no spin–orbit coupling. The cell is neutral, and the surface has no defects but those named."}, "known_errors": ["Against 87 measured barriers on flat faces, mostly of metals, r²SCAN+rVV10's median error is 26% (0.08 eV), more often too high than too low, which misses our mark of 20%. Between cases that share an adatom or a substrate and differ by over 0.1 eV, it has the right order in 169 of 186 pairs, with a mean error of 47% of the mean difference. The measurements have errors too, and those of different laboratories sometimes differ severalfold. On the 67 that all three have, the median errors are 25% in r²SCAN+rVV10, 26% in PBEsol and 19% in RPBE.", "Against 26 measured adsorption energies of metal atoms, nearly all on metals, r²SCAN+rVV10's median error is 26% (0.53 eV; always guessing the measured median gives 15%), and it binds too strongly in 21. That misses our mark of 10%.", "A harder search from other starts, begun on another potential, was made for 24 random cases of this sort. It changed none of 31 barriers by over 0.03 eV, and 2 more had a value in only one of the searches. Rearranged structures are only met by chance, and it met one over 0.1 eV below the usual search's lowest in 1 of those cases. In one its lowest site was 1.6 eV (20%) higher.", "In 15 random cases on flat metals, two more layers with a finer k-mesh and more vacuum changed barriers by a mean of 0.01 eV (2% of their mean size) and at most 0.03 eV, and adsorption energies by a mean of 0.04 eV (1% or less of their mean size) and at most 0.14 eV. In 1 case the larger cell gave no barrier. In one more the two cells' lowest sites were unlike structures, 2.8 eV apart.", "In 11 random cases on flat metals, a wider cell changed barriers by a mean of 0.01 eV (3% of their mean size) and at most 0.07 eV, and adsorption energies by a mean of 0.04 eV (1% of their mean size) and at most 0.11 eV. In one more the two cells' lowest sites were unlike structures, 1.1 eV apart."], "meanings": "An adsorption energy is from the clean slab and the free atom, and is negative where the atom binds. A barrier for hopping is the highest saddle on the lowest route that was found from the adatom's lowest site to a copy of it, less that site's energy. A structure counts as rearranged, and not as a site, if an atom of the slab has left its place, or if the adatom lies over 2 Å below where it would touch the slab from above (by covalent radii). In an exchange the adatom takes a surface atom's place, and that atom becomes the adatom. Its barrier also counts from the lowest site.", "doubts": ["Some of these results are doubtful; see the notes after them."], "energies_eV": {"barrier for hopping, in the easiest direction": {"r²SCAN+rVV10": 0.107, "PBEsol": 0.196, "RPBE": 0.224}, "barrier for exchange with a surface atom": {"r²SCAN+rVV10": 0.634, "PBEsol": 0.15, "RPBE": 0.136}, "adsorption energy": {"r²SCAN+rVV10": -2.589, "PBEsol": -3.653, "RPBE": -2.657}, "energy after an exchange, from the adatom's lowest site": {"r²SCAN+rVV10": -2.746}}, "agreement_between_methods": ["The barrier for hopping spans 0.117 eV among these 3 methods, or 67% of their mean size.", "The adsorption energy spans 1.064 eV among these 3 methods, or 36% of their mean size.", "Of the easiest hop and exchange, the easiest hop is lower in r²SCAN+rVV10, while exchange is lower in PBEsol and RPBE.", "They agree on the sign of each energy that more than one of them gives."], "rates_per_second": {"about": "At 25, 100, 250 and 400 °C, for crossing one copy of that saddle from the site that its barrier counts from, by transition-state theory with no tunnelling or recrossing. Every method takes r²SCAN+rVV10's prefactors, which treat the adatom alone, on a held slab, as a quantum harmonic oscillator. The prefactors haven't been checked against measurements, and an error of 0.1 eV in a barrier changes a rate 49-fold at 25 °C and 5.6-fold at 400 °C.", "hopping, in the easiest direction": {"prefactor": "3.5e12, 3.5e12, 3.4e12, 3.4e12 (from vibrations of 2.4, 3.7 and 4.1 THz at the site, and 2.6 and 4.0 THz across the saddle)", "note": "The barrier is under 3 kT from 250 °C in r²SCAN+rVV10. The motion is then no longer by separate hops, and the rate is only a scale.", "r²SCAN+rVV10": "5.4e10, 1.2e11, 3.2e11, 5.4e11", "PBEsol": "1.7e9, 7.8e9, 4.4e10, 1.2e11", "RPBE": "5.7e8, 3.3e9, 2.4e10, 7.2e10", "fastest_over_slowest": "95, 38, 13, 7.5"}, "exchange with a surface atom": {"prefactor": "3.5e12, 3.5e12, 3.4e12, 3.4e12 (assumed to be that for hopping in the easiest direction, so these rates may be tenfold off or more)", "note": "The barrier is under 3 kT from 400 °C in PBEsol and RPBE. The motion is then no longer by separate hops, and the rate is only a scale.", "r²SCAN+rVV10": "6.7e1, 9.5e3, 2.7e6, 6.2e7", "PBEsol": "1.0e10, 3.3e10, 1.2e11, 2.6e11", "RPBE": "1.7e10, 5.0e10, 1.7e11, 3.3e11", "fastest_over_slowest": "2.6e8, 5.3e6, 6.3e4, 5.4e3"}}, "routes_in_r²SCAN+rVV10": {"barrier for hopping, in the easiest direction": "Routes of this height span the whole plane. On the corrected potential one of them has 2 moves, of 1.2 and 1.6 Å, and advances by (1.4, 2.4) Å.", "barrier for exchange with a surface atom": "On the corrected potential the Al atom that is pushed out ends 2.4 Å from where the adatom was."}, "sites_and_saddles_in_r²SCAN+rVV10": {"lowest site": {"place": "a bridge", "nearest_neighbours_A": "2 Al at 2.50, 1 Al at 2.71, 1 Al at 2.81", "height_over_the_clean_slab's_outermost_atom_A": 1.77, "most_displaced_atom_of_the_slab": "Al, by 0.34 Å", "adatom's_Hirshfeld_moment_muB": 2.77, "cell's_moment_muB": 2.87, "change_in_the_work_function_eV": -0.32, "atoms_around_the_adatom_A": "Mo 0.00 0.00 0.00; Al -1.62 0.13 -1.90; Al 1.62 0.13 -1.90; Al 0.00 -2.21 -1.56; Al 0.00 2.38 -1.49; Al -2.89 -2.36 -1.75; Al 2.89 -2.36 -1.75; Al 0.00 -0.69 -4.09"}, "saddle of the hop": {"energy_over_the_lowest_site_eV": 0.107, "place": "an fcc hollow (above no atom of the second layer)", "nearest_neighbours_A": "2 Al at 2.59, 1 Al at 2.61", "height_over_the_clean_slab's_outermost_atom_A": 1.95, "most_displaced_atom_of_the_slab": "Al, by 0.09 Å", "adatom's_Hirshfeld_moment_muB": 3.48, "cell's_moment_muB": 3.68, "change_in_the_work_function_eV": -0.37, "adatom's_rough_share_of_the_motion_along_the_path": 0.61, "atoms_around_the_adatom_A": "Mo 0.00 0.00 0.00; Al 1.49 -0.77 -1.97; Al -1.50 -0.77 -1.97; Al -0.01 1.77 -1.92; Al -0.01 -3.15 -1.88; Al 2.82 1.71 -1.91; Al -2.83 1.72 -1.91"}, "saddle of the exchange": {"energy_over_the_lowest_site_eV": 0.634, "nearest_neighbours_A": "1 Al at 2.45, 1 Al at 2.47, 1 Al at 2.54, 1 Al at 2.81", "height_over_the_clean_slab's_outermost_atom_A": 1.61, "most_displaced_atom_of_the_slab": "Al, by 1.51 Å, with its neighbours 1 Mo at 2.45, 1 Al at 2.54 Å", "adatom's_Hirshfeld_moment_muB": 2.23, "cell's_moment_muB": 2.21, "change_in_the_work_function_eV": -0.15, "adatom's_rough_share_of_the_motion_along_the_path": 0.25, "atoms_around_the_adatom_A": "Mo 0.00 0.00 0.00; Al 0.38 -2.39 -0.38; Al -1.29 1.15 -1.77; Al 1.69 1.03 -1.61; Al -2.06 -1.40 -1.30; Al 2.86 -1.51 -1.48; Al 0.25 3.46 -1.56; Al 0.22 0.08 -3.87"}, "end of the exchange": {"energy_over_the_lowest_site_eV": -2.746, "nearest_neighbours_A": "1 Al at 2.50, 1 Al at 2.68, 2 Al at 2.69, 2 Al at 2.76, 2 Al at 2.77, 1 Al at 2.81, 1 Al at 2.84", "height_over_the_clean_slab's_outermost_atom_A": -0.17, "most_displaced_atom_of_the_slab": "Al, by 2.34 Å, with its neighbours 1 Mo at 2.50 Å", "place": "in the place of the atom that it pushed out", "adatom's_Hirshfeld_moment_muB": 0.18, "cell's_moment_muB": 0.51, "change_in_the_work_function_eV": -0.01, "atoms_around_the_adatom_A": "Mo 0.00 0.00 0.00; Al 0.11 -1.09 2.24; Al 0.00 1.60 -2.16; Al -1.39 -0.83 -2.15; Al 1.39 -0.83 -2.15; Al -1.38 2.39 0.16; Al 1.39 2.39 0.16; Al -2.76 0.00 0.15; Al 2.76 -0.01 0.15; Al -1.39 -2.44 0.14; Al 1.41 -2.46 0.13; Al -2.84 1.63 -2.17; Al 2.85 1.63 -2.17; Al 0.00 -3.32 -2.17"}}, "in_the_other_searches": {"PBEsol": {"lowest site": {"place": "0.2 Å from a bridge", "nearest_neighbours_A": "2 Al at 2.41, 1 Al at 2.55, 1 Al at 2.67", "size_of_the_adatom's_moment_muB": 0.0}, "saddle of the easiest hop": {"place": "0.5 Å from a bridge", "nearest_neighbours_A": "1 Al at 2.36, 1 Al at 2.49, 1 Al at 2.56, 1 Al at 2.73", "size_of_the_adatom's_moment_muB": 0.0}}, "RPBE": {"lowest site": {"place": "0.2 Å from a bridge", "nearest_neighbours_A": "2 Al at 2.46, 1 Al at 2.62, 1 Al at 2.73", "size_of_the_adatom's_moment_muB": 1.29}, "saddle of the easiest hop": {"place": "0.6 Å from an fcc hollow (above no atom of the second layer)", "nearest_neighbours_A": "1 Al at 2.41, 1 Al at 2.56, 1 Al at 2.59, 1 Al at 2.87", "size_of_the_adatom's_moment_muB": 1.32}}}, "clean_surface": {"work_function_eV": {"r²SCAN+rVV10": 4.14, "PBEsol": 4.09, "RPBE": 3.94}}, "free_atom": {"moment_muB": {"r²SCAN+rVV10": 6.0, "PBEsol": 6.0, "RPBE": 6.0}}, "notes_on_the_results": {"doubts": ["The search in PBEsol ended with a site or path that DFT hadn't converged and that might change a barrier.", "PBEsol converged on a lower saddle than the one given, which the search's last paths don't include, so it may have missed a lower route.", "RPBE converged on a lower saddle than the one given, which the search's last paths don't include, so it may have missed a lower route.", "RPBE converged on a lower minimum than the one given, which the search's last paths don't include, so it may have missed a lower site.", "The separate search in PBEsol and RPBE gave a lower barrier for exchange with a surface atom. Its saddle isn't quite r²SCAN+rVV10's, so the difference may be a missed path's, and not the functional's.", "The methods give the adatom unlike spins at its lowest site, with 2.8 μB in r²SCAN+rVV10, 0.0 μB in PBEsol and 1.3 μB in RPBE."]}, "run_times": ["r²SCAN+rVV10 relaxation of a bulk metal in the DFT code (1 atoms): 7 s on 8 vCPUs (AMD EPYC).", "r²SCAN+rVV10 relaxation of a clean slab (64 atoms): 74 s on 16 vCPUs (AMD EPYC).", "search for sites and paths on the learned potential PET-MAD-S v1.6.0 (65 atoms): 378 s on 8 vCPUs (AMD EPYC).", "r²SCAN+rVV10 single points that steer the search in the DFT code, 8 runs (65 atoms): 52 to 76 s each on 16 vCPUs (AMD EPYC).", "search for sites and paths on the learned potential PET-OMat-S v1.0.0, corrected to the DFT points so far, 21 runs (65 atoms): 130 to 572 s each on 8 vCPUs (AMD EPYC, Intel Xeon).", "r²SCAN+rVV10 points that settle a minimum, and its search for lower states, in the DFT code, 2 runs (65 atoms): 120 to 308 s each on 16 vCPUs (AMD EPYC).", "r²SCAN+rVV10 points that settle a saddle, and its search for lower states, in the DFT code, 3 runs (65 atoms): 123 to 145 s each on 16 vCPUs (AMD EPYC).", "r²SCAN+rVV10 single point of a clean slab, with the search for lower states, in the DFT code (64 atoms): 85 s on 16 vCPUs (AMD EPYC).", "r²SCAN+rVV10 states of a free atom in the DFT code (1 atoms): 25 s on 8 vCPUs (AMD EPYC).", "r²SCAN+rVV10 single points for the adatom's vibrations in the DFT code, 2 runs (65 atoms): 118 to 124 s each on 16 vCPUs (AMD EPYC).", "PBEsol relaxation of a bulk metal in the DFT code (1 atoms): 5 s on 8 vCPUs (AMD EPYC).", "PBEsol relaxation of a clean slab, 2 runs (64 atoms): 7 to 40 s each on 16 vCPUs (AMD EPYC).", "PBEsol single point of a clean slab, with the search for lower states, in the DFT code (64 atoms): 60 s on 16 vCPUs (AMD EPYC).", "PBEsol states of a free atom in the DFT code (1 atoms): 10 s on 8 vCPUs (AMD EPYC).", "PBEsol points that settle a minimum, and its search for lower states, in the DFT code, 5 runs (65 atoms): 74 to 116 s each on 16 vCPUs (AMD EPYC).", "PBEsol points that settle a saddle, and its search for lower states, in the DFT code, 7 runs (65 atoms): 95 to 236 s each on 16 vCPUs (AMD EPYC).", "PBEsol single points that steer the search in the DFT code, 3 runs (65 atoms): 20 to 38 s each on 16 vCPUs (AMD EPYC).", "PBEsol points that settle a saddle, and its search for lower states, in the DFT code (65 atoms): 27 s on one H100.", "RPBE relaxation of a bulk metal in the DFT code (1 atoms): 6 s on 8 vCPUs (AMD EPYC).", "RPBE relaxation of a clean slab, 2 runs (64 atoms): 7 to 44 s each on 16 vCPUs (AMD EPYC).", "RPBE single point of a clean slab, with the search for lower states, in the DFT code (64 atoms): 57 s on 16 vCPUs (AMD EPYC).", "RPBE states of a free atom in the DFT code (1 atoms): 9 s on 8 vCPUs (AMD EPYC).", "RPBE points that settle a minimum, and its search for lower states, in the DFT code, 4 runs (65 atoms): 82 to 131 s each on 16 vCPUs (AMD EPYC).", "RPBE points that settle a saddle, and its search for lower states, in the DFT code, 7 runs (65 atoms): 86 to 196 s each on 16 vCPUs (AMD EPYC).", "RPBE single points that steer the search in the DFT code, 6 runs (65 atoms): 23 to 59 s each on 16 vCPUs (AMD EPYC).", "RPBE points that settle a minimum, and its search for lower states, in the DFT code (65 atoms): 26 s on one H100.", "RPBE points that settle a saddle, and its search for lower states, in the DFT code (65 atoms): 30 s on one H100."]}